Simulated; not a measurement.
{"material": "amorphous Ti₀.₉Y₀.₁O₁.₉₅ on GaN", "family": "amorphous insulators on GaN and silicon carbide", "design": {"channel": "GaN", "host": "Ti", "guest": "Y", "share": 0.1, "nitrogen": 0}, "what": "one cell of amorphous Ti₀.₉Y₀.₁O₁.₉₅", "formula": "Ti32Y4O70", "method": "Quenched from the melt with the learned potential PET-MAD, which also gave the vibrations, and relaxed with its cell in r²SCAN (our DFT code). The gap with vibrations is from one snapshot, so its difference from the gap at rest is noisy. A gap is at Γ. It passes over one filled level for every 20 anions, and up to as many empty ones that are spread over fewer than ten atoms. The number of empty levels that are passed over is 0 in r²SCAN, 0 in HSE06, and in dielectric-dependent PBE0 0 at rest and 2 in the snapshot. So those four gaps may not all end on the same level. With no empty level passed over in each, and the same filled ones, the gaps would be 3.44, 4.62, 5.19 and 4.77 eV. Our DFT code is version 0.2.0, and VASP is version 6.6.1, in our patched build r10. PET-MAD gives forces in two ways, as the gradient of its energy and by a quicker direct prediction, which needn't agree with it. This cell was quenched with the gradient, and the glasses in the method's own check against measurements with the direct forces. The optical permittivity is from r²SCAN in VASP.", "check_against_measurements": {"summary": "Barriers for holes were compared with 18 photoemission values from three groups, mostly of simple oxides on GaN. A change of insulator within one group's values was 0.63 eV off, against 1.03 eV for predicting no change, but among the metal oxides alone it was hardly better than predicting no change. Barriers for electrons failed the same check (1.6 eV off, no better than no change), and oxynitrides, the interface's own dipole and the other properties are unchecked.", "properties": {"barrier for holes": {"bar": "missed, with an error in a change of 0.63 eV, where 0.5 was allowed and predicting no change gives 1.03", "least_change_taken_as_resolved": "0.65 eV"}}, "failed": {"barrier for electrons": "an error in a change of 1.63 eV, against a bar of 0.50 and 1.60 for predicting no change"}}, "known_limit": "Against 12 measured cases on GaN and SiC, ten of this method's conduction edges were within about 0.8 eV, as often high as low. MgO's was about 3 eV too low, and that of an oxide of Al and Ti 1.5 eV too high. So a change in the barrier for electrons between insulators was no better than predicting none.", "caveats": ["By our own rule, a cell is partly crystallised if its cations' strongest Bragg peak is over half a perfect crystal's. Glassy ones have 0.15 to 0.4 of it, and some lie between.", "The hybrid's gaps of these glasses can miss those of real films by about 2 eV either way. Silica's is 9.9 eV against a measured 8.9 (Afanas'ev and Stesmans, 2000), and MgO's barriers on GaN are 2.3 eV for holes and 0.1 for electrons, against a measured 1.2 and 2.8 (Supardan and colleagues, 2019)."], "quench_ps": 14.7, "partly_crystallised": false, "density_g_cm3": 3.461, "optical_permittivity_zz": 4.372, "gap_ev": {"r2scan": 3.444, "hse06": 4.62, "dielectric_dependent_pbe0": 5.185, "dielectric_dependent_pbe0_with_vibrations": 5.037}, "cations": {"Ti": {"anions_around": 5.125, "median_bond_angstrom": 1.897}, "Y": {"anions_around": 7.0, "median_bond_angstrom": 2.304}}, "largest_force_left_ev_angstrom": 0.024, "structure_from_learned_potential": {"lattice_angstrom": [[11.282, 0.0, 0.0], [0.0, 11.282, 0.0], [0.0, 0.0, 11.282]], "sites_fractional": [["Ti", 0.2827, 0.5871, 0.1076], ["O", 0.3405, 0.7261, 0.0236], ["O", 0.3019, 0.3213, 0.7432], ["Ti", 0.0047, 0.1408, 0.3778], ["O", 0.3185, 0.6565, 0.2499], ["O", 0.1647, 0.5097, 0.3842], ["O", 0.6837, 0.1061, 0.4492], ["Y", 0.4368, 0.8197, 0.1994], ["O", 0.9691, 0.0026, 0.7923], ["O", 0.8639, 0.6755, 0.1298], ["O", 0.2815, 0.7294, 0.5057], ["O", 0.4606, 0.3296, 0.2234], ["O", 0.0621, 0.2455, 0.664], ["O", 0.2633, 0.9048, 0.1992], ["Ti", 0.7542, 0.3012, 0.9507], ["Ti", 0.9014, 0.1931, 0.1262], ["Y", 0.117, 0.4089, 0.5535], ["O", 0.9593, 0.5958, 0.9033], ["Ti", 0.124, 0.87, 0.2597], ["Ti", 0.3032, 0.1789, 0.8282], ["O", 0.8136, 0.3254, 0.0988], ["Ti", 0.394, 0.4411, 0.6937], ["Ti", 0.6082, 0.0989, 0.7504], ["O", 0.3016, 0.5705, 0.8159], ["O", 0.1348, 0.6261, 0.0323], ["O", 0.5088, 0.7204, 0.8657], ["O", 0.3096, 0.0277, 0.9501], ["Ti", 0.0873, 0.0894, 0.7053], ["O", 0.7405, 0.4593, 0.8735], ["O", 0.9881, 0.4905, 0.2389], ["O", 0.1319, 0.4139, 0.933], ["O", 0.7647, 0.9059, 0.989], ["Ti", 0.99, 0.7145, 0.036], ["Ti", 0.9885, 0.6056, 0.3536], ["O", 0.8037, 0.8868, 0.4869], ["Y", 0.5834, 0.552, 0.9583], ["O", 0.0787, 0.7378, 0.3487], ["O", 0.728, 0.6952, 0.8724], ["O", 0.6505, 0.5263, 0.202], ["Ti", 0.1073, 0.3857, 0.2496], ["Ti", 0.6703, 0.8004, 0.453], ["O", 0.3018, 0.4936, 0.5686], ["Ti", 0.5477, 0.4455, 0.3006], ["Ti", 0.72, 0.6703, 0.2049], ["Ti", 0.3027, 0.5938, 0.4213], ["Y", 0.1824, 0.1158, 0.0758], ["O", 0.4607, 0.1884, 0.4179], ["Ti", 0.1302, 0.5542, 0.8597], ["O", 0.783, 0.5081, 0.6641], ["O", 0.7292, 0.2889, 0.5973], ["Ti", 0.8277, 0.5931, 0.8132], ["Ti", 0.7973, 0.0386, 0.5392], ["Ti", 0.4386, 0.327, 0.0569], ["O", 0.527, 0.1107, 0.6158], ["Ti", 0.4661, 0.0406, 0.9707], ["O", 0.4644, 0.1548, 0.8415], ["O", 0.4139, 0.4961, 0.0482], ["O", 0.6763, 0.6722, 0.5459], ["O", 0.961, 0.8289, 0.9158], ["O", 0.9904, 0.0532, 0.0563], ["O", 0.5525, 0.8863, 0.5118], ["O", 0.9071, 0.3072, 0.872], ["O", 0.6234, 0.7724, 0.2976], ["O", 0.3397, 0.8362, 0.7374], ["O", 0.6681, 0.2482, 0.8053], ["O", 0.2458, 0.0795, 0.7057], ["O", 0.5807, 0.9691, 0.8521], ["O", 0.6428, 0.3597, 0.3884], ["O", 0.3085, 0.2592, 0.985], ["Ti", 0.6609, 0.3871, 0.7095], ["O", 0.0857, 0.2843, 0.3934], ["O", 0.9545, 0.0924, 0.5245], ["O", 0.1016, 0.909, 0.6401], ["O", 0.5201, 0.3581, 0.6108], ["O", 0.0425, 0.8341, 0.1295], ["O", 0.0812, 0.0181, 0.3147], ["O", 0.5162, 0.905, 0.0486], ["O", 0.7476, 0.0358, 0.6903], ["O", 0.5861, 0.3477, 0.9992], ["O", 0.0671, 0.4715, 0.7317], ["O", 0.0528, 0.2577, 0.1492], ["O", 0.4869, 0.1464, 0.0946], ["O", 0.1246, 0.1698, 0.8659], ["O", 0.5291, 0.4854, 0.779], ["Ti", 0.4709, 0.0218, 0.4729], ["Ti", 0.0122, 0.8187, 0.7554], ["O", 0.4679, 0.9947, 0.3052], ["O", 0.9702, 0.5389, 0.5043], ["O", 0.6253, 0.7132, 0.0772], ["O", 0.8766, 0.1534, 0.2801], ["Ti", 0.6062, 0.2481, 0.5004], ["O", 0.1312, 0.7262, 0.7914], ["Ti", 0.8923, 0.9976, 0.9427], ["Ti", 0.4293, 0.1527, 0.2574], ["Ti", 0.2603, 0.8612, 0.604], ["Ti", 0.0523, 0.3208, 0.8244], ["O", 0.2795, 0.1631, 0.2336], ["O", 0.4549, 0.5381, 0.3919], ["O", 0.3237, 0.9729, 0.5078], ["O", 0.2297, 0.4389, 0.1691], ["Ti", 0.6327, 0.8305, 0.946], ["O", 0.898, 0.7101, 0.6843], ["O", 0.7994, 0.1368, 0.9832], ["Ti", 0.3528, 0.7232, 0.8582], ["Ti", 0.8305, 0.6217, 0.5576], ["O", 0.8298, 0.6578, 0.376]]}, "structure_after_r2scan": {"lattice_angstrom": [[11.218, -0.067, 0.047], [-0.067, 11.247, -0.236], [0.047, -0.236, 11.441]], "sites_fractional": [["Ti", 0.2827, 0.5841, 0.1109], ["O", 0.3371, 0.7224, 0.0291], ["O", 0.3099, 0.319, 0.7478], ["Ti", 0.9882, 0.1514, 0.3561], ["O", 0.3288, 0.6455, 0.2536], ["O", 0.1666, 0.5101, 0.3846], ["O", 0.6698, 0.1011, 0.4456], ["Y", 0.4446, 0.8139, 0.202], ["O", 0.9709, 0.9949, 0.7906], ["O", 0.8705, 0.6927, 0.1357], ["O", 0.2865, 0.7246, 0.5085], ["O", 0.4614, 0.333, 0.2257], ["O", 0.0732, 0.2301, 0.6607], ["O", 0.2727, 0.8865, 0.2431], ["Ti", 0.7513, 0.302, 0.9441], ["Ti", 0.8907, 0.1988, 0.1169], ["Y", 0.1139, 0.407, 0.549], ["O", 0.9601, 0.5989, 0.9036], ["Ti", 0.1222, 0.8747, 0.2655], ["Ti", 0.3087, 0.1825, 0.8331], ["O", 0.8157, 0.3367, 0.0866], ["Ti", 0.3947, 0.4402, 0.6909], ["Ti", 0.6038, 0.0956, 0.7487], ["O", 0.2995, 0.5671, 0.8169], ["O", 0.1317, 0.6176, 0.0357], ["O", 0.5011, 0.7187, 0.8687], ["O", 0.3062, 0.0227, 0.9586], ["Ti", 0.1006, 0.0807, 0.7149], ["O", 0.7396, 0.4594, 0.8704], ["O", 0.984, 0.4976, 0.2426], ["O", 0.1285, 0.4069, 0.9287], ["O", 0.7586, 0.9086, 0.9876], ["Ti", 0.9969, 0.7209, 0.0385], ["Ti", 0.9861, 0.6107, 0.3622], ["O", 0.8055, 0.8913, 0.4819], ["Y", 0.5772, 0.551, 0.9525], ["O", 0.0705, 0.7468, 0.3513], ["O", 0.7237, 0.695, 0.8717], ["O", 0.6556, 0.5265, 0.2021], ["Ti", 0.1019, 0.3924, 0.2513], ["Ti", 0.6771, 0.7943, 0.4542], ["O", 0.3013, 0.4861, 0.5673], ["Ti", 0.556, 0.447, 0.3018], ["Ti", 0.7174, 0.675, 0.1941], ["Ti", 0.3098, 0.5886, 0.4235], ["Y", 0.1737, 0.121, 0.0747], ["O", 0.4576, 0.1911, 0.4182], ["Ti", 0.1282, 0.5488, 0.8647], ["O", 0.7832, 0.5094, 0.6655], ["O", 0.7321, 0.2887, 0.5904], ["Ti", 0.827, 0.5931, 0.8157], ["Ti", 0.7887, 0.0441, 0.5339], ["Ti", 0.44, 0.3261, 0.0615], ["O", 0.5236, 0.1098, 0.618], ["Ti", 0.4629, 0.0376, 0.9744], ["O", 0.4666, 0.1527, 0.8523], ["O", 0.4135, 0.4931, 0.0491], ["O", 0.6807, 0.6818, 0.5609], ["O", 0.9587, 0.8325, 0.9216], ["O", 0.9811, 0.0587, 0.0485], ["O", 0.5564, 0.885, 0.5039], ["O", 0.903, 0.3015, 0.8579], ["O", 0.627, 0.7681, 0.2978], ["O", 0.345, 0.8312, 0.7395], ["O", 0.6624, 0.2508, 0.7966], ["O", 0.26, 0.0714, 0.7152], ["O", 0.5763, 0.9634, 0.8501], ["O", 0.649, 0.3577, 0.3842], ["O", 0.3069, 0.2578, 0.9907], ["Ti", 0.6624, 0.3859, 0.7059], ["O", 0.0742, 0.2919, 0.3883], ["O", 0.9356, 0.1066, 0.4968], ["O", 0.1126, 0.901, 0.6489], ["O", 0.5206, 0.3573, 0.6059], ["O", 0.0725, 0.8408, 0.1182], ["O", 0.073, 0.0315, 0.2926], ["O", 0.5135, 0.9039, 0.0489], ["O", 0.7462, 0.0412, 0.6873], ["O", 0.5858, 0.3481, 0.9976], ["O", 0.0668, 0.4647, 0.7318], ["O", 0.0444, 0.2582, 0.1547], ["O", 0.4898, 0.1475, 0.0969], ["O", 0.1267, 0.1674, 0.8651], ["O", 0.5304, 0.4873, 0.774], ["Ti", 0.478, 0.0222, 0.4678], ["Ti", 0.0208, 0.8167, 0.7671], ["O", 0.4756, 0.9972, 0.3011], ["O", 0.9741, 0.5433, 0.5094], ["O", 0.6206, 0.7111, 0.0753], ["O", 0.855, 0.1595, 0.2631], ["Ti", 0.6056, 0.2523, 0.4946], ["O", 0.141, 0.7303, 0.8157], ["Ti", 0.8849, 0.9964, 0.9364], ["Ti", 0.4302, 0.1518, 0.2578], ["Ti", 0.2723, 0.8607, 0.6069], ["Ti", 0.0502, 0.3157, 0.815], ["O", 0.2804, 0.1565, 0.2294], ["O", 0.4661, 0.539, 0.3996], ["O", 0.3311, 0.971, 0.5095], ["O", 0.2249, 0.4362, 0.1665], ["Ti", 0.6242, 0.8322, 0.9404], ["O", 0.9061, 0.71, 0.6934], ["O", 0.7899, 0.1405, 0.9747], ["Ti", 0.3429, 0.7236, 0.8622], ["Ti", 0.833, 0.6249, 0.5658], ["O", 0.8303, 0.6599, 0.3926]]}, "run_times": ["r²SCAN and HSE06 on the channel's crystal in our DFT code (4 atoms): 11 s on 16 vCPUs (Intel Xeon).", "melt and quench of the insulator on the channel with PET-MAD, 10 runs (286 atoms): 1,001 to 1,907 s each on 16 vCPUs (AMD EPYC).", "r²SCAN relaxation of the stack in our DFT code, 10 runs (376 atoms): 337 to 769 s each on 16 vCPUs (AMD EPYC, Intel Xeon).", "melt, quench and vibrations of the glass with PET-MAD, on its energy's gradient, 6 runs (106 atoms): 2,043 to 2,252 s each on 4 vCPUs (Intel Xeon).", "r²SCAN relaxation of the glass in our DFT code, 6 runs (106 atoms): 168 to 491 s each on 16 vCPUs (AMD EPYC, Intel Xeon).", "levels of the glass in our DFT code, once with HSE06 and twice with dielectric-dependent PBE0, 6 runs (106 atoms): 276 to 435 s each on 16 vCPUs (AMD EPYC)."]}